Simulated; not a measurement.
{"formula": "Dy2InGe2", "space_group": "P4/mbm", "property": "orbital make-up of the electronic states", "method": {"name": "r²SCAN, with Löwdin's projections of the states", "program": "our DFT code", "known_error": "In our tests on 61 crystals, our DFT code and VASP agreed within 0.05 eV on a centre and 1 point on a share nine times in ten, but another choice of orbitals often changes a share by 10 to 60% of itself, and typically moves a centre by 0.1 eV, or by 0.3 for an early metal's d and 0.7 for a metal's p."}, "notes": ["Our DFT code projects the states on free atoms' orbitals, made orthogonal by Löwdin's method, and our own script averages over energy, so counts and shares are approximate.", "A shell's centre is the mean energy of the middle 80% of its filled states, over all its element's atoms, and its marks are the means around their 10% and 90% points. Its count includes its share of the bonds, so a formally empty shell has one too.", "Energies are from the Fermi level, and states are counted down to −17 eV. A shell may have gaps between its marks, so its centre is a mean and needn't be a level. Weight in a distant band can pull a mark far out, and the centre too.", "Densities of states are of both spins, and are converged to about 5%, except beside narrow peaks and in dips. Those at the Fermi level are averaged over about 0.1 eV, so beside a steep edge they take in its tail.", "The rest of the states lies in shells that aren't named, such as most elements' outer s, or in no orbital, as between the atoms. Most metals' empty p shells aren't projected on, so their neighbours' counts and shares take in part of that weight.", "The d shell of Dy is wide enough to take in part of the neighbours' states, so its weight in the filled states and at the Fermi level can be too high.", "These states are calculated without spin–orbit coupling, which would split In 5p.", "The remaining notes are on the crystal's structure and ground state.", "Dy is calculated as trivalent, with its 4f electrons held in the core, so their moment and levels are left out. Its PAW file is pslibrary's, regenerated with an added f projector that was set by agreement with VASP."], "structure": {"cell": {"a": 7.34, "c": 4.18}, "sites": [["Dy", "4g", 0.1787, 0.6787, 0], ["In", "2b", 0, 0, 0.5], ["Ge", "4h", 0.3791, 0.8791, 0.5]], "relaxed_in": "r²SCAN", "starting_structure": "a measured one from the Crystallography Open Database"}, "values": {"filled_shells": {"Dy 5d": {"electrons_per_atom": 2.2, "centre_eV": -2.68, "lower_mark_eV": -7.9, "upper_mark_eV": -0.5}, "In 5s": {"electrons_per_atom": 1.1, "centre_eV": -5.8, "lower_mark_eV": -9.2, "upper_mark_eV": -0.9}, "In 5p": {"electrons_per_atom": 2.0, "centre_eV": -3.44, "lower_mark_eV": -8.9, "upper_mark_eV": -1.1}, "Ge 4s": {"electrons_per_atom": 1.3, "centre_eV": -9.01, "lower_mark_eV": -10.9, "upper_mark_eV": -4.3}, "Ge 4p": {"electrons_per_atom": 2.9, "centre_eV": -3.15, "lower_mark_eV": -6.7, "upper_mark_eV": -1.2}}, "states_at_the_fermi_level_per_eV_per_atom": 0.44, "mean_states_per_eV_per_atom_in_ranges_from_the_fermi_level": {"−1.5 to 0 eV": 0.37, "−0.3 to 0 eV": 0.46, "0 to 0.3 eV": 0.36, "0 to 1.5 eV": 0.56}, "shares_at_the_fermi_level_percent": {"Dy 5d": 47, "Ge 4p": 19, "In 5s": 12, "In 5p": 10, "Ge 4s": 6, "the rest": 5}, "states_at_the_fermi_level_per_eV_per_atom_of_its_element": {"Dy 5d": 0.52, "In 5s": 0.26, "In 5p": 0.21, "Ge 4s": 0.07, "Ge 4p": 0.22}}, "ground_state": {"method": "r²SCAN", "program": "our DFT code", "energy_above_hull_meV_per_atom": 0, "magnetic_order_without_4f_moments": "none"}, "notes_on_the_results": {"notes": ["Within 1.5 eV of the Fermi level the density of states, per eV and atom and averaged over about 0.1 eV, is highest (0.84) at +1.25 eV. Within 1.5 eV of the Fermi level it is lowest (0.19) at −0.70 eV."]}, "run_times": {"this_property": ["Our DFT code, r²SCAN single point with density of states (10 atoms, 225 k-points, 1,296-point k-mesh for the density of states): 17 s on 16 vCPUs (AMD EPYC)."]}}